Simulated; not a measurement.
{"formula": "Ba2CuGe2O7", "space_group": "P-42_1m", "property": "dielectric response", "method": {"name": "r²SCAN finite displacements for the vibrations and the Born charges, by forces and Berry phases, and HSE06 perturbation theory for the electronic permittivity, at 0 K, in its magnetic order", "program": "dft", "known_error": "In our tests of this method on magnetic insulators in which HSE06 gave a value, most of them with a U, the electronic permittivity was typically 5% from the measured one (12 crystals, whose mean errors reached 10%), and the static one typically 7% (15, many measured at room temperature, whose mean errors reached 21%)."}, "notes": ["Perturbation theory here doesn't take r²SCAN with spin, so the electronic permittivity is HSE06's, on the same structure.", "The indices and the reflectance, at normal incidence, hold well below the gap and above the vibrations, and the polarisability is by Clausius and Mossotti's relation. A single permittivity is a mean over directions, and the single index and the reflectance follow from the mean electronic permittivity. The principal indices are listed lowest first, and the birefringence is their spread.", "Tensors have x along a and y in the plane of a and b, and a Born tensor is that of the atom at its site's listed position, with a row for each direction of the field. An element's sites are numbered in the structure's order.", "The listed frequencies are harmonic, at Γ and transverse, with each degenerate set given once. Stability away from Γ wasn't calculated.", "The static permittivity is for a cell that keeps its shape, so it leaves out any part from a piezoelectric strain.", "The remaining notes are on the crystal's structure and ground state.", "r²SCAN can choose the wrong magnetic order, or give one to a crystal that really has none."], "caution": "Some of these results are doubtful; see the notes after them.", "structure": {"cell": {"a": 8.513, "c": 5.418}, "sites": [["Ba", "4e", 0.1664, 0.6664, 0.4922], ["Cu", "2a", 0, 0, 0], ["Ge", "4e", 0.3615, 0.8615, 0.0226], ["O", "2c", 0, 0.5, 0.8497], ["O", "4e", 0.3667, 0.8667, 0.7045], ["O", "8f", 0.0816, 0.1856, 0.8355]], "relaxed_in": "r²SCAN", "starting_structure": "a calculated one from the Materials Project"}, "values": {"static_permittivity": 9.55, "electronic_permittivity": 3.1, "ionic_permittivity": 6.45, "refractive_index": 1.76, "principal_refractive_indices": [1.731, 1.776, 1.776], "birefringence": 0.045, "reflectance_below_the_gap": 0.076, "electronic_polarisability_Å3_per_formula_unit": 19.3, "static_permittivity_tensor": [[10.0, 0, 0], [0, 10.0, 0], [0, 0, 8.63]], "electronic_permittivity_tensor": [[3.15, 0, 0], [0, 3.15, 0], [0, 0, 3.0]], "born_charges_e": [{"site": "Ba", "mean": 2.66, "tensor": [[2.59, 0.33, -0.01], [0.33, 2.59, -0.01], [-0.03, -0.03, 2.82]]}, {"site": "Cu", "mean": 2.2, "tensor": [[2.7, 0.08, 0], [-0.08, 2.7, 0], [0, 0, 1.2]]}, {"site": "Ge", "mean": 3.2, "tensor": [[3.34, -0.07, -0.06], [-0.07, 3.34, -0.06], [0, 0, 2.92]]}, {"site": "O1", "mean": -2.17, "tensor": [[-2.39, 0.85, 0], [0.85, -2.39, 0], [0, 0, -1.74]]}, {"site": "O2", "mean": -1.9, "tensor": [[-1.72, -0.13, 0], [-0.13, -1.72, 0], [0, 0, -2.26]]}, {"site": "O3", "mean": -1.99, "tensor": [[-1.7, -0.59, 0.18], [-0.52, -2.66, 0.04], [0.12, 0.02, -1.6]]}], "infrared_active_frequencies_cm-1": [52, 81, 99, 100, 117, 137, 138, 147, 150, 186, 215, 225, 253, 268, 276, 307, 361, 382, 390, 437, 444, 480, 695, 697, 760, 763, 777, 821], "permittivity_that_each_adds": [0.11, 1.2, 0.04, 0.22, 0.02, 0.06, 1.34, 0.13, 0.08, 0.27, 0.19, 0.0, 0.07, 0.2, 0.0, 1.42, 0.2, 0.13, 0.0, 0.05, 0.0, 0.12, 0.22, 0.21, 0.0, 0.11, 0.01, 0.02], "other_optical_frequencies_cm-1": [51, 80, 88, 90, 101, 107, 126, 136, 186, 198, 220, 230, 302, 303, 314, 362, 393, 425, 487, 731, 771, 793, 795], "highest_polar_longitudinal_frequency_cm-1": 832}, "measured": ["Measured: highest zone-centre phonon 844 cm⁻¹ (single crystal, 7 K, polarized infrared reflectivity).", "Measured: highest zone-centre phonon 838 cm⁻¹ (single crystal, 300 K, polarized infrared reflectivity).", "Measured: static permittivity 9.43 (polycrystal, 97% dense, Hakki-Coleman resonator)."], "ground_state": {"method": "r²SCAN", "program": "dft", "energy_above_hull_meV_per_atom": 29, "magnetic_order": "antiferromagnetic"}, "notes_on_the_results": {"notes": ["Of the 6.45 that the ions add to the mean permittivity, 1.42 comes from the vibration at 307 cm⁻¹ (kinetic energy 79% O and 20% Ge), 1.34 from that at 138 cm⁻¹ (48% Ba, 26% O and 25% Ge) and 1.20 from that at 81 cm⁻¹ (64% Ba, 17% Ge and 12% O). The lowest vibration that adds 0.1 or more is at 52 cm⁻¹ (46% Ba and 38% O), and adds 0.11. The polar vibrations' mean frequency, weighted by what each adds and taken over inverse squares, is 132 cm⁻¹.", "The lowest optical vibration's kinetic energy is 91% Ba, and the highest one's 96% O.", "Where the gap without exact exchange is narrow or closed, as it is here, HSE06's electronic permittivity can be far off.", "For comparison, the crystal was relaxed again and calculated wholly in PBEsol, with a U of 7 eV on Cu. Its volume there is 1.2% smaller. That gives a mean electronic permittivity of 3.60 and a static one of 10.4, with the lowest vibration at 47 cm⁻¹. That relaxation, and any run in PBEsol with phonons or Berry phases, count in this record's times, but not in its values.", "The remaining notes are on the crystal's structure and ground state.", "In rougher runs, whose k-points may differ, another magnetic order has nearly the lowest one's energy, and a gap in r²SCAN that is about 0.3 eV narrower.", "Without a U, the gap in r²SCAN of a compound with moments on an open d shell can be several times too narrow."]}, "run_times": {"this_property": ["r²SCAN finite-difference Γ-point phonons with their ground state (24 atoms, 54 k-points, spin-polarised): 32 min on 16 vCPUs (AMD EPYC).", "r²SCAN single point with Berry-phase polarisation, 24 runs (24 atoms, 175 k-points, spin-polarised): 2.4 to 7.1 min each on 16 vCPUs (AMD EPYC), summing to 2.2 h.", "HSE06 single point (24 atoms, 24 k-points, spin-polarised): 87 s on 16 vCPUs (AMD EPYC).", "HSE06 DFPT permittivity and Born charges with their ground state (24 atoms, 24 k-points, spin-polarised): 27 min on 32 vCPUs (AMD EPYC).", "PBEsol+U single point, 4 runs (24 atoms, spin-polarised): from 14 s (16 k-points, light settings) to 30 s (24 k-points) on 4 vCPUs (AMD EPYC), summing to 88 s.", "PBEsol+U single point (24 atoms, 175 k-points, spin-polarised): 30 s on 16 vCPUs (AMD EPYC).", "PBEsol+U search for the lowest filling of the orbitals, 2 runs (24 atoms, 8 k-points, spin-polarised, light settings): 13 to 71 s each on 4 vCPUs (AMD EPYC).", "PBEsol+U relaxation (24 atoms, 24 k-points, spin-polarised, 6 steps): 24 s on 16 vCPUs (AMD EPYC).", "PBEsol+U single point with band energies, 2 runs (24 atoms, 175 k-points, spin-polarised): 35 s (bands at 31 k-points) and 45 s (bands at 28 k-points) on 16 vCPUs (AMD EPYC).", "PBEsol+U DFPT Γ-point phonons, permittivity and Born charges with their ground state (24 atoms, 54 k-points, 96-point k-mesh for the field's response in a reduced basis, spin-polarised): 61 min on 16 vCPUs (AMD EPYC).", "Together these used 75 vCPU-hours."]}}